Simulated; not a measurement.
{"formula": "BaAu2SnSe4", "space_group": "I222", "property": "electric field gradients and quadrupole couplings", "method": {"name": "r²SCAN+rVV10", "program": "dft", "known_error": "These runs use's own PAW data, which differ from the ground state's."}, "notes": ["The gradients are for atoms at rest. Vzz is the tensor's principal value of largest size. A coupling is the size of eQVzz/h, for the isotope's tabulated quadrupole moment Q (Stone, IAEA, INDC(NDS)-0833, 2021).", "Spin–orbit coupling is left out, which can move the gradients at and beside Au and Sn. In our tests it moved some heavy elements' by next to nothing, and Bi's in Bi₂Se₃ by over half."], "caution": "The crystal's structure or ground state is in some doubt; see the notes after the results.", "structure": {"cell": {"a": 6.83, "b": 8.052, "c": 8.375}, "sites": [["Ba", "2a", 0, 0, 0], ["Au", "4j", 0, 0.5, 0.1757], ["Sn", "2c", 0, 0, 0.5], ["Se", "8k", 0.2136, 0.1829, 0.3209]], "relaxed_in": "r²SCAN+rVV10", "starting_structure": "a calculated one, made by putting other elements into a structure from the Materials Project or the Crystallography Open Database and relaxing it with the learned potential PET-OMat"}, "values": {"sites": {"Ba": {"Vzz_1e21_V_per_m2": -5.12, "asymmetry": 0.79, "isotope": "137Ba", "quadrupole_coupling_size_MHz": 29.2, "highest_NQR_line_MHz": 16.1}, "Au": {"Vzz_1e21_V_per_m2": -40.2, "asymmetry": 0.08, "Vzz_axis": "towards a neighbouring Se", "isotope": "197Au", "quadrupole_coupling_size_MHz": 531, "highest_NQR_line_MHz": 266}, "Sn": {"Vzz_1e21_V_per_m2": 1.57, "asymmetry": 0.09}, "Se": {"Vzz_1e21_V_per_m2": -27.3, "asymmetry": 0.77}}}, "ground_state": {"method": "r²SCAN+rVV10", "program": "dft", "energy_above_hull_meV_per_atom": 22, "magnetic_order": "none"}, "notes_on_the_results": {"notes": ["Among the atoms of Au, Vzz lies along 2 different directions.", "By Löwdin's projections in the DFT code, Au's d orbitals hold 9.72 electrons, and dxy + dx²−y² − (dxz + dyz)/2 − dz² is +0.18, with z along the axis of Vzz. These counts move charge from anions to cations, so they compare only between sites with like neighbours, and to about 0.03 electron. A positive imbalance makes Vzz more positive, but uneven p orbitals, which aren't counted, often outweigh it.", "The gradient at Au is less sure than the known error says. Those of linear gold(I) were 11 to 38% too small, and those of square-planar gold(III) up to 1.9 mm/s off, most of all where the measured one is near zero.", "The remaining notes are on the crystal's structure and ground state.", "The crystal lies 22 meV per atom above another structure of this formula, one built by analogy with a form of BaAu₂SnS₄, in space group C222_1.", "At its size, the gap in r²SCAN+rVV10 is typically 20 to 40% too narrow, by our tests, and can be under half the real one."]}, "run_times": {"this_property": ["r²SCAN+rVV10 single point with electric field gradients (8 atoms, 192 k-points): 31 s on 4 vCPUs (Intel Xeon).", "r²SCAN+rVV10 single point (8 atoms, 192 k-points): 35 s on 4 vCPUs (AMD EPYC).", "Together these used 4.4 vCPU-minutes."]}}